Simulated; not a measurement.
{"formula": "Ti2NbSnN", "space_group": "Cmcm", "property": "electric field gradients and quadrupole couplings", "method": {"name": "r²SCAN", "program": "dft", "known_error": "In our tests on 74 crystals, 83 quadrupole couplings of various elements lay typically 10% from the measured ones, and within 25% four times in five, though small ones can be far off."}, "notes": ["The gradients are for atoms at rest. Vzz is the tensor's principal value of largest size. A coupling is the size of eQVzz/h, for the isotope's tabulated quadrupole moment Q (Stone, IAEA, INDC(NDS)-0833, 2021).", "Spin–orbit coupling is left out, which can move the gradients at and beside Sn. In our tests it moved some heavy elements' by next to nothing, and Bi's in Bi₂Se₃ by over half."], "caution": "Some of these results are doubtful; see the notes after them.", "structure": {"cell": {"a": 3.134, "b": 11.207, "c": 8.677}, "sites": [["Ti", "8f", 0, 0.3816, 0.028], ["Nb", "4c", 0, 0.0279, 0.25], ["Sn", "4c", 0, 0.749, 0.25], ["N", "4a", 0, 0, 0]], "relaxed_in": "r²SCAN", "starting_structure": "a calculated one, made by putting other elements into a structure from the Materials Project or the Crystallography Open Database and relaxing it with the learned potential PET-OMat"}, "values": {"sites": {"Ti": {"Vzz_1e21_V_per_m2": 2.33, "asymmetry": 0.02, "isotope": "49Ti", "quadrupole_coupling_size_MHz": 13.9, "highest_NQR_line_MHz": 2.98}, "Nb": {"Vzz_1e21_V_per_m2": 13.5, "asymmetry": 0.29, "Vzz_axis": "along b", "isotope": "93Nb", "quadrupole_coupling_size_MHz": 105, "highest_NQR_line_MHz": 17.3}, "Sn": {"Vzz_1e21_V_per_m2": 19.8, "asymmetry": 0.34}, "N": {"Vzz_1e21_V_per_m2": 0.84, "asymmetry": 0.66, "isotope": "14N", "quadrupole_coupling_size_MHz": 0.414, "highest_NQR_line_MHz": 0.378}}}, "ground_state": {"method": "r²SCAN", "program": "dft", "energy_above_hull_meV_per_atom": 53, "magnetic_order": "none"}, "notes_on_the_results": {"notes": ["By Löwdin's projections, Nb's d orbitals hold 4.30 electrons, and dxy + dx²−y² − (dxz + dyz)/2 − dz² is +0.07, with z along the axis of Vzz. These counts move charge from anions to cations, so they compare only between sites with like neighbours, and to about 0.03 electron. A positive imbalance makes Vzz more positive, but uneven p orbitals, which aren't counted, often outweigh it.", "At Ti, Sn and N, a coarser mesh of k-points may change the gradient by up to a quarter, or by 0.04 × 10²¹ V/m² where it is small."]}, "run_times": {"this_property": ["r²SCAN single point with electric field gradients, 2 runs (10 atoms): 14 s (1,280 k-points) and 22 s (2,880 k-points) on 16 vCPUs (AMD EPYC).", "r²SCAN single point (10 atoms, 648 k-points): 35 s on 4 vCPUs (AMD EPYC).", "Together these used 12 vCPU-minutes."]}}